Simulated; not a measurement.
{"material": "amorphous Hf₄₄Zr₃₅Y₂₁ oxynitride with 8% N", "nominal_atomic_percent": {"Hf": 15.59, "N": 5.17, "O": 59.4, "Y": 7.44, "Zr": 12.4}, "how_its_cells_were_made": "The learned potential PET-MAD-S 1.6 cooled 6 melts of about 96 atoms (starting temperature 4300 to 4500 K) at 94 to 880 K/ps, with its pressure corrected to DFT's, to 45% of their starting temperature, and then to 300 K in a few ps. VASP, in r²SCAN+rVV10 without spin, then relaxed each glass's atoms and volume at 0 K. Springs kept the hot anions from pairing. So fast a quench leaves more disorder than a real glass has, and the composition may really crystallise or unmix.", "cells": 6, "density": {"method": "The volume that VASP's r²SCAN+rVV10 gave after the learned potential's quench.", "known_error": "It was 4% from the measured density (root mean square) in 45 oxide glasses and dense films.", "g_per_cm3": 7.24}, "thermal_conductivity": {"method": "Calculated by the harmonic theory of Allen and Feldman, in r²SCAN+rVV10 without spin, by our plane-wave PAW DFT code. That relaxed each cell's atoms again at its volume, to 0.003 eV/Å, and found its force constants by perturbation theory, at 500 eV and Γ. They were interpolated to 4×4×4 wavevectors, with the long-ranged forces of the Born charges. A mode's diffusivity sums its couplings to the others by the heat flux, and we gave that sum's delta function a Gaussian's standard deviation of 1.1 to 1.2 meV, which is four spacings of the lower half of the modes. The modes have Bose–Einstein statistics, and the structure is frozen at every temperature. Anharmonicity, the long free paths of sound waves, any electrons' heat and a film's interfaces are left out.", "known_error": "It usually reads low, and it failed its check on films. For about 55 bulk oxide glasses at room temperature, it gave a median 0.8 of the measured value, and 0.65 to 1.1 for eight in ten. About a quarter of those were measured as diffusivities, which we multiplied by our own heat capacities. For 19 oxide and nitride films the median was 0.8 too, but that range was 0.5 to 1.6, and it predicted the changes between one laboratory's films no better than assuming none. In–Zn and In–Ga–Zn oxides read 0.45 to 0.75, and no oxide of Hf or Zr could be checked. Other temperatures are nearly unchecked, and the cold values can be much lower still, as Si₃N₄'s was at 100 K.", "numerical_tests": "In tests on three to fourteen oxide cells each, other k-points, a higher cutoff or HSE06 moved the value at 300 K by under 2%. Twice the atoms moved Al₂O₃'s by 2%, and SiO₂'s by −1 ± 8%. VASP's force constants, with our own sum, agreed within 3% in two cells.", "cautions": ["Some of these results are doubtful; see the notes after them."], "at_300_k_w_per_m_k": 0.882, "its_standard_error_over_the_cells": 0.02, "by_cell_at_300_k_w_per_m_k": {"1": 0.831, "2": 0.905, "3": 0.865, "4": 0.943, "5": 0.907, "6": 0.841}, "thermal_diffusivity_at_300_k_mm2_per_s": 0.356, "by_temperature_w_per_m_k": {"100 K": 0.432, "150 K": 0.604, "200 K": 0.73, "250 K": 0.819, "300 K": 0.882, "400 K": 0.959, "500 K": 1.0, "600 K": 1.03}, "notes_on_the_results": {"cautions": ["In cell 2, the Bragg reflections are near or over our limit for a glass, so there may be some crystalline order."]}}, "minimum_thermal_conductivity": {"method": "Cahill and Pohl's formula, for comparison, with the speeds of sound from Voigt's averages of VASP's r²SCAN+rVV10 elastic constants. For those a learned potential proposed how the ions follow a strain.", "known_error": "For about 75 oxides and nitrides, the value at 300 K was a median 1.0 times the measured one, and 0.7 to 1.6 for eight in ten. Such cells' Young's moduli average about a fifth under the measured ones, so the speeds are probably a tenth low.", "longitudinal_and_transverse_speeds_km_per_s": [5.27, 2.71], "at_300_k_w_per_m_k": 0.96, "at_high_temperature_w_per_m_k": 1.1}, "thermodynamics": {"method": "Our harmonic sums over the same r²SCAN+rVV10 modes of our DFT code, at constant volume.", "known_error": "They weren't checked against measurements. They leave out anharmonicity, expansion, the glass transition and the configurational entropy.", "heat_capacity_j_per_g_k": {"100 K": 0.141, "150 K": 0.214, "200 K": 0.271, "250 K": 0.312, "300 K": 0.342, "400 K": 0.379, "500 K": 0.4, "600 K": 0.413}, "vibrational_entropy_at_300_k_j_per_k_and_mole_of_atoms": 20.1, "zero_point_energy_mev_per_atom": 66.0}, "vibrations": {"method": "Our sums over the same harmonic r²SCAN+rVV10 modes and Allen–Feldman diffusivities of our DFT code, with the cells pooled. A participation ratio is 1 where all atoms share a mode's energy equally.", "known_error": "They weren't checked against measurements. In four cells of various glasses, VASP's wavenumbers agreed within about 5 cm⁻¹ (root mean square). So small a cell describes the lowest band poorly, and overstates a localised mode's participation ratio.", "columns": ["per cent of the modes", "their mean diffusivity in mm²/s", "per cent of the conductivity at 300 K", "their mean participation ratio at Γ", "per cent of the infrared intensity at Γ, by the Born charges of every cell"], "by_wavenumber_per_cm": {"0 to 50": [1.6, 0.901, 5.1, 0.2, 0.2], "50 to 100": [7.1, 0.529, 13.6, 0.23, 0.7], "100 to 150": [10.0, 0.415, 14.8, 0.27, 1.6], "150 to 200": [9.3, 0.383, 12.3, 0.34, 3.4], "200 to 250": [8.8, 0.335, 9.8, 0.39, 7.6], "250 to 300": [8.3, 0.289, 7.7, 0.39, 12.6], "300 to 350": [7.4, 0.291, 6.4, 0.37, 14.4], "350 to 400": [7.2, 0.317, 6.4, 0.35, 15.3], "400 to 450": [7.3, 0.325, 6.2, 0.34, 12.7], "450 to 500": [7.3, 0.307, 5.4, 0.34, 9.9], "500 to 550": [6.7, 0.296, 4.4, 0.31, 8.9], "550 to 600": [5.5, 0.27, 3.0, 0.28, 5.2], "600 to 650": [3.5, 0.261, 1.6, 0.26, 2.5], "650 to 700": [3.6, 0.276, 1.6, 0.26, 1.7], "700 to 750": [3.2, 0.228, 1.1, 0.19, 1.5], "750 to 800": [2.1, 0.134, 0.4, 0.12, 1.4], "800 to 850": [0.9, 0.072, 0.1, 0.05, 0.6], "850 to 900": [0.1, 0.035, 0.0, 0.05, 0.0]}}, "dielectric_response": {"method": "Perturbation theory in r²SCAN+rVV10 by our DFT code, on a shifted 2×2×2 mesh, with the ions' part from the harmonic modes at Γ. One soft mode can dominate that part in a cell, so these are medians over every cell.", "known_error": "These weren't themselves checked against measurements. In 356 oxide cells both constants were a median 2% above those of a method in VASP, whose static constant erred by about 25% against measured oxides. That one was 1.6 to 1.8 times too high for five of nine films with much La or Zr, and only 0.4 to 0.6 of the four highest measured constants, those of Nb₂O₅, SrTa₂O₆, LaLuO₃ and a bismuth borate.", "electronic_dielectric_constant": 4.65, "static_dielectric_constant": 23.0, "mean_born_charges_e": {"Hf": 4.95, "N": -3.14, "O": -2.55, "Y": 3.98, "Zr": 4.93}}, "notes_on_the_results": {"remarks": ["2 of the 6 melts showed Bragg peaks at first, and ended amorphous only when cooled again, faster."]}, "run_times": ["r²SCAN+rVV10 relaxation, perturbation theory with a field and Allen–Feldman sums in our DFT code, 6 runs (96 atoms): 650 to 759 s each on 16 vCPUs (AMD EPYC)."]}